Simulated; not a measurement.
{"formula": "TbBr", "space_group": "R-3m", "property": "band gap", "method": {"name": "HSE06, without phonons or spin–orbit coupling", "program": "our DFT code", "known_error": "We have no test on such magnets, and in our tests on 44 magnetic insulators of 3d metals HSE06 missed the measured gap by 0.7 eV on average."}, "notes": ["Whether the gap is direct is judged in the zone of the magnetic cell, which is twice as large as the crystal's primitive cell and folds its bands.", "Real 4f levels can lie within the gap, and absorb light below it.", "The remaining notes are on the crystal's structure and ground state.", "Tb is calculated as trivalent, with its 4f electrons held in the core, so their moment and levels are left out. Its PAW file is pslibrary's, regenerated with an added f projector that was set by agreement with VASP.", "r²SCAN+rVV10 can choose the wrong magnetic order, or give one to a crystal that really has none."], "values": {"band_gap_eV": 0.83, "gap_type": "indirect", "least_direct_gap_eV": 1.19, "sizes_of_the_largest_moments_within_atomic_spheres_μB": {"Tb": 0.14}}, "structure": {"cell": {"a": 3.776, "c": 29.368}, "sites": [["Tb", "6c", 0, 0, 0.1196], ["Br", "6c", 0, 0, 0.3876]], "relaxed_in": "r²SCAN+rVV10", "starting_structure": "a calculated one from the Materials Project"}, "ground_state": {"method": "r²SCAN+rVV10", "program": "our DFT code", "energy_above_hull_meV_per_atom": 14, "band_gap_eV": 0.62, "magnetic_order_without_4f_moments": "antiferromagnetic"}, "notes_on_the_results": {"notes": ["The remaining notes are on the crystal's structure and ground state.", "An estimate puts this formula's other structure higher. It rests on a stored DFT result in our DFT code's r²SCAN, shifted by a fit to the scale of our DFT code's r²SCAN+rVV10. Only the shift depends on a structure that a learned potential relaxed.", "Each spin is spread over several atoms or lies between them. The spin density's absolute value adds up to 0.68 μB per formula unit, and the moments within atomic spheres, without their signs, to 0.14. The state that counts as parallel spins has a net moment of 0.84 μB per formula unit.", "Its lanthanide's own metal may have a lower magnetic order or stacking than we have counted, which could raise the energy above the hull slightly."]}, "run_times": {"this_property": ["Our DFT code, HSE06 single point with band energies (8 atoms, 49 k-points, bands at 4 k-points, spin-polarised): 6.3 min on 16 vCPUs (Intel Xeon)."]}}